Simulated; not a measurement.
{"film": "Rh", "face": "Rh(211)", "precursor": "Rh(CH2CHCH2)(CO)2", "co_reactants": ["HCOOH"], "about": "A calculated cycle of thermal atomic layer deposition (ALD), in growth on one face of the film itself, so it says nothing of nucleation on another material. Its values are calculated, and use a measurement only where they say so. The precursor and the process may never have been tried, and volatility wasn't calculated. * marks an adsorbed species, (g) a gas and (s) a solid. Formulas show which atoms are joined, and no multiple bonds.", "caveat": "In rev-vdW-DF2's tests of this slab with Cl, CO and an adatom, a finer k-mesh than the energies' moved an energy of adsorption by up to 0.02 eV (1.3%), a wider cell (where the site was the same) by 0.006 eV (0.4%), and more held layers by 0.03 eV (1.7%), where the percentages are of those energies' mean size. The clean slab has no moment in rev-vdW-DF2, but r²SCAN+rVV10 has a magnetic state that is 2 meV an atom lower, which isn't used.", "series": ["Thermal ALD on Rh(211) with HCOOH, in which the metal's precursor changes", "Thermal ALD on Rh(211) from Rh(CH2CHCH2)(CO)2, in which the co-reactant changes", "Thermal ALD from Rh(CH2CHCH2)(CO)2 and HCOOH, in which the film or its face changes"], "conditions": "Rh(CH2CHCH2)(CO)2 at 10 Pa for 2 s, then HCOOH at 100 Pa for 10 s, each followed by 5 s in vacuum.", "method": {"slab": "The slab was cut from the crystal at rev-vdW-DF2's lattice (a = 3.811 Å), and is 8.4 Å thick, with its lowest 50% of atoms held. It has (111) terraces three atoms wide, between (100) steps.", "dft": "Plane-wave PAW DFT in our DFT code. Each adsorbed fragment and each step was calculated alone on a slab about 11 to 14 Å wide. Learned potentials proposed poses and paths, and rev-vdW-DF2 gave the structures and the adsorbates' harmonic vibrations. r²SCAN+rVV10, optB88-vdW and RPBE are single points on those. optB88-vdW is close kin to rev-vdW-DF2, so their agreement shows little. RPBE has no dispersion, and can leave a molecule unbound on those structures, which acts as a false barrier to its landing, so its kinetics means little for bulky precursors.", "network": "The steps were listed by rule: the loss of each ligand, the scissions of small fragments, chosen transfers of H and of ligands, and the ways to volatile products. A step outside that list may be faster. A metal complex or silane that any of our cycles doses is taken only in the pose in which it lands, even where a step makes it on the face. Some have a form that is lower by 0.2 to about 2 eV, so such a step can be far too slow. A larger ligand breaks down only by the one or two routes that a rough search with the learned potential PET-MAD found easiest, and takes H in one order. That choice matters: for one Ru precursor, adding other cycles' carbon fragments cut the growth 7 to 600 times, and the precursor's own deposition thousands of times.", "rates": "Harmonic transition-state theory, on the adsorbates' own modes less a saddle's lowest, with those under 50 cm⁻¹ raised to that, and ideal gases with their full entropy. There's no tunnelling, and equivalent paths count once. Diffusion and a molecule's landing in its adsorbed state are assumed to have no barrier. An atom joins or leaves a solid, with no barrier, as a bare adatom. On a flat face a lone one usually lies well above the solid, so the last ligand may leave more easily at a real step or island. A metal atom can also do so with one of the face's O, as at a kink, and in a further run with one halogen. Either can give etching, which may or may not be real. Where DFT's layers of a compound film's own elements, or of Al or Zn, gather into islands, atoms also pass straight between those and the solids, which can speed etching as well as growth, though a step's values are a lone adatom's. Other atoms first have to leave theirs.", "simulation": "Our own mean-field rate equations, with 15 sites a nm² and nothing fitted to measurements, ran from the clean face for up to 100 cycles. Residues can go on building up for thousands, so even a growth that isn't marked as still changing may later fall, or stop. By-products never return, one with a metal, Si or B but no C or H leaves no faster than its vapour pressure in that functional allows (where it isn't also a reactant, and the calculated solids and 100 Pa of O2 can make it up; RPBE's is often many powers of ten above the others', and can give false etching), and the face keeps its structure. In a cycle, residues stay on top and block the face, and a solid that their chemical potentials favour is only noted. The precursor was also run by itself, on the steps that all its cycles on this face share, and once more with its metal's carbides, nitrides, oxides and phosphides free to grow and one atomic layer of the film within reach. Any carbon of its own can also become graphite, with no barrier, in a third such run, and in no other. In those three its own O, and its N except on a nitride, are crowded as its other fragments are. No other solid has a surface of its own, so the model can miss the growth of an oxide that ends a real window. The cycles ended sooner only where they repeated exactly, or were very slow to integrate. Any others are marked as still changing if their deposit varied by over 5% plus 0.005 atoms a nm² in the last 30, unless they swing. A swing's mean can depend on the time steps. Bare foreign adatoms that are under 1e-20 a site name no solid, unless the face also holds islands of them, or bare carbon chains.", "crowding": "A fragment's binding weakens as in DFT's layers of it, or of one with the same two or more atoms other than H, and steeply beyond the densest, which a small cell can make too sharp for a large ligand. Any other, and NH3, is raised by the layer's spreading pressure times its van der Waals footprint, and if it's volatile by at most its binding. Any attraction in DFT's layers is left out, unless single atoms gather into islands. A gas with a calculated vapour pressure counts as volatile above 1e-4 Pa, a sharp switch that can itself start or stop the growth. Only this cycle's own layers lend their curves, so another cycle on this face may crowd the same fragment differently. A molecule that may lie on top of the layer takes almost no room, so one that evaporates slowly can pile up past a layer. A metal complex's saddle is raised as its reactants are, and any other by the mean of its two sides. There are no hydrogen bonds between unlike species, so NH3 and H2O are hindered too much. In 5678 of our rev-vdW-DF2 calculations of a fragment or a saddle in a layer of another, made after this rule was chosen, the mean rise was 0.52 eV, and 0.80 eV by this rule, whose mean error was 0.50 eV (77% of the rises' mean size). 40% of those layers were of O, CO, Cl or F, and 75% on pure metals. A full layer can jam, since a step's products need their whole size in it, which can give a false lack of growth. Growth can be very sensitive to those sizes: making one residue 7% smaller cut one cycle's a hundredfold, and giving fragments that differ only in H their own sizes, in place of one, moved some onsets by over 200 K, in several functionals alike. The model also assumes that H crowds only H, that bare metal atoms crowd only each other, that a co-reactant's own O, N, halogen, Si, B, Al or Zn species crowd only each other (but for O beside a halide or oxide precursor), and that all the rest crowd each other. In DFT's layers those groups do crowd each other. The assumption stands in for a real layer's defects and for reactions on top of it, so the groups' amounts can add up to more than a real face holds. One further run has a single group. Where a layer was calculated in two cells, and its lone fragment binds more strongly in the wider one than in the narrower, that gain is left out, as is any smaller repulsion."}, "checks_against_measurements": ["This model missed our pass mark against published processes (70% of each outcome right, and temperatures within 50 K, better than guessing their median and 75% in order). So did an earlier version, whose cases guided its changes. It ran at its own doses, on flat faces, and is fitted to no case, but wasn't built blind to any. Growth counted, self-limited or not, at any temperature that the paper tried, unless one foreign solid stayed favoured. The figures are rev-vdW-DF2's. Its new cases are too few for a pass. Of 6 processes that grew the metal, it grew it in 3, but all of those are just old cases with one more dose. In 6 that grew an oxide or a nitride, it grew no metal, but nothing else either. For 7 precursors, its temperatures of decomposition were a mean 219 K from the published ones (42% of the absolute temperature; +162 K with its sign), or 120 K (23%; +40 K) if their carbon can become graphite, against 85 K for guessing their median. Many of the published ones are only upper bounds, and one is disputed. On the old cases, which are no test of the changes, it grew the metal in 19 of the 24 that did (RPBE in 4, and rev-vdW-DF2 in 2 if every adsorbate crowds every other), and wrongly in 3 of the 11 that didn't. It was off by 78 K (16%; +58 K) in 18 lowest reported temperatures of growth, against 47 K for guessing, and by 267 K (50%; +255 K) in 8 of decomposition, or 126 K (24%; +37 K) with graphite, against 86 K. Temperatures outside 50 to 650 °C count as those ends, and without graphite 9 of the 15 precursors didn't decompose below 650 °C. Most of the processes that grew the metal burn the ligands of Ru, Rh or Ir, and none confirms the model's growth from a chloride, or of a silicide or an aluminide.", "Against the tabulated enthalpies of 26 whole reactions of 12 precursors (halides, carbonyls and RuO₄), for each molecule of precursor, the mean absolute error was 1.57 eV (47% of the mean size) in rev-vdW-DF2, 1.59 (47%) in r²SCAN+rVV10, 1.94 (57%) in optB88-vdW and 1.76 (52%) in RPBE. Every one was too far uphill in every method, so the methods' spread doesn't show this error. VASP repeated three of them in all but RPBE, and was a further 0.05 to 0.36 eV uphill (2% to 13% of the error). In rev-vdW-DF2, 93 differences between them of over 0.3 eV (5.1 on average) were 15% off, and 95% had the right sign. So rev-vdW-DF2 missed our pass mark (0.5 eV and 15%). For 3 that burn two precursors' ligands, the mean absolute error was 5.53 eV (8.9% of the mean size) in rev-vdW-DF2, 4.46 (7.1%) in r²SCAN+rVV10, 5.67 (9.1%) in optB88-vdW and 4.88 (7.8%) in RPBE. So rev-vdW-DF2 missed our pass mark (the same).", "Against 15 barriers of small molecules on Ru, Rh, Ir and NiAl, derived from measurements (three are those of functionals that match molecular beams, one of them RPBE), the mean absolute error was 0.41 eV (46% of the mean size) in rev-vdW-DF2, 0.50 (55%) in r²SCAN+rVV10, 0.35 (39%) in optB88-vdW and 0.16 (18%) in RPBE. On average rev-vdW-DF2 put the 7 from the gas 0.56 eV (77%) too low, the 5 splittings on the surface 0.29 eV (31%) too low and the 3 recombinations 0.28 eV (22%) too high. In rev-vdW-DF2, 29 differences between them of over 0.2 eV (0.87 on average) were 58% off, and 86% had the right sign. So rev-vdW-DF2 missed our pass mark (0.2 eV and 25%, with differences under 50% off and 85% right in sign). RPBE met it. Trends between faces are barely tested. No measured case had a halogen, a precursor or a large ligand, or was on Mo or a silicide.", "Against 9 binding energies of H, O and small molecules on Ru, Rh and Ir, derived from measurements, the mean absolute error was 0.33 eV (29% of the mean size) in rev-vdW-DF2, 0.49 (43%) in r²SCAN+rVV10, 0.33 (29%) in optB88-vdW and 0.29 (25%) in RPBE. In rev-vdW-DF2, all of them were too strong. RPBE's error is mostly that of NH₃ and two alkanes, which it binds too weakly or not at all. In rev-vdW-DF2, 7 differences between them of over 0.2 eV (0.61 on average) were 25% off, and 100% had the right sign. So rev-vdW-DF2 missed our pass mark (0.2 eV and 25%, with differences under 50% off and 85% right in sign). Trends between faces are barely tested. No measured case had a halogen, a precursor or a large ligand, or was on Mo or a compound."], "this_network": {"fragments": 50, "steps": {"with a saddle": 80, "with no saddle on their lowest proposed path": 3}, "layers": 12}, "how_steps_are_given": "Each functional's list is the reaction energy and the barrier (electronic, in eV), and log10 of the rate constant per second at 200, 300 and 400 °C. All are for the bare face, and count from reactants that lie apart, so crowding changes them. A rate is the constant times each reactant's coverage, and a landing's is for one site at its dose's pressure. The bonds and the prefactor are rev-vdW-DF2's, and the prefactor goes with the electronic barrier at 300 °C. The lists of fastest steps rank only scissions, chosen transfers and desorption, and not additions or most other reverse steps, which may be faster.", "cycle": {"simulation": "rev-vdW-DF2's at 375 °C", "outcome": "self-limited growth", "its last cycle's balance for each Rh atom, to two figures, without traces but with side reactions, which an endless supply of gas can make huge": "Rh(CH2CHCH2)(CO)2(g) + 350 HCOOH(g) → Rh(s) + 0.48 CH3CHCH2(g) + 89 CO2(g) + 0.068 C2H2(g) + 270 CO(g) + 92 H2(g) + 260 H2O(g)", "route": "One closed route along that cycle's net flows, for one unit of Rh. Others run beside it, so its net reaction needn't be the balance.", "net": {"reaction": "Rh(CH2CHCH2)(CO)2(g) + 6 HCOOH(g) → Rh(s) + 11 CO(g) + 11/2 H2(g) + 3 H2O(g)", "electronic energy, and free energy at 200, 300 and 400 °C with each gas at 1 bar, in eV": {"rev-vdW-DF2": [10.79, 0.85, -0.87, -2.6], "r²SCAN+rVV10": [11.64, 1.7, -0.02, -1.74], "optB88-vdW": [10.07, 0.13, -1.59, -3.31], "RPBE": [9.37, -0.57, -2.29, -4.01]}, "agreement": "The functionals agree on the sign at 300 °C, where they differ by up to 2.27 eV, or 190% of its mean size.", "by_other_methods": {"about": "Enthalpy at 298 K, partly from measurement. The gases and the solid's free atoms are in each method, in Gaussians, with rev-vdW-DF2's vibrations. The atoms condense by their elements' measured enthalpies of sublimation (CRC Handbook, 2000), and a compound forms from its elements in rev-vdW-DF2. It has no spin–orbit coupling, whose lowering of a heavy atom would put deposition further downhill. No rate or simulation uses it. Against the tabulated enthalpies of 12 reductions of gaseous halides and oxides by H₂, the mean absolute error was 0.46 eV (20% of the mean size) in ωB97M-V, 0.55 (23%) in ωB97M(2) and 0.35 (15%) in CCSD(T). So ωB97M-V missed our pass mark (0.5 eV and 15%). On the 26 reactions by which the slabs' methods were checked, the mean absolute error was 0.72 eV (21% of the mean size) in ωB97M-V, 0.85 (25%) in ωB97M(2) and 0.32 (9.4%) in CCSD(T). On the 3 that burn ligands, the mean absolute error was 1.68 eV (2.7% of the mean size) in ωB97M-V, 1.68 (2.7%) in ωB97M(2) and 0.32 (2.1%) in CCSD(T) (on the 1 that gave a value). No scored case had Rh or Ir.", "enthalpy_at_25_°C_eV": {"CCSD(T)": 5.18, "ωB97M-V": 5.57, "ωB97M(2)": 5.86}}}, "doses": [{"dose": "Rh(CH2CHCH2)(CO)2", "sum": "Rh(CH2CHCH2)(CO)2(g) → Rh(s) + 2 CO(g) + 5/2 H2(g) + 3/2 C2*", "steps": [{"step": "Rh(CH2CHCH2)(CO)2(g) → Rh(CH2CHCH2)(CO)2*", "rev-vdW-DF2": [-4.3, 0.0, 3.8, 3.7, 3.7], "r²SCAN+rVV10": [-4.9, 0.0, 3.8, 3.7, 3.7], "optB88-vdW": [-4.17, 0.0, 3.8, 3.7, 3.7], "RPBE": [-2.3, 0.0, 3.8, 3.7, 3.7]}, {"step": "Rh(CH2CHCH2)(CO)2* → Rh(CH2CHCH2)(CO)* + CO*", "rev-vdW-DF2": [-0.39, 0.11, 12.1, 12.2, 12.4], "r²SCAN+rVV10": [-0.43, 0.13, 11.8, 12.1, 12.2], "optB88-vdW": [-0.39, 0.06, 12.5, 12.6, 12.7], "RPBE": [-0.48, 0.05, 12.7, 12.8, 12.9], "bonds_at_the_saddle": "Rh–C 2.36 Å", "log10_prefactor": 13.2}, {"step": "Rh(CH2CHCH2)(CO)* → Rh(CH2CHCH2)* + CO*", "rev-vdW-DF2": [-0.05, 0.39, 8.5, 9.2, 9.7], "r²SCAN+rVV10": [-0.01, 0.4, 8.5, 9.2, 9.7], "optB88-vdW": [-0.04, 0.41, 8.3, 9.1, 9.6], "RPBE": [-0.11, 0.48, 7.6, 8.5, 9.1], "bonds_at_the_saddle": "Rh–C 2.44 Å", "log10_prefactor": 12.7}, {"step": "Rh(CH2CHCH2)* → Rh* + CH2CHCH2*", "note": "Its lowest proposed path had no saddle. Any further barrier is the height of a pose on that path over the lowest one.", "rev-vdW-DF2": [-0.13, 0.05, 12.5, 12.7, 12.9], "r²SCAN+rVV10": [-0.11, 0.08, 12.2, 12.5, 12.7], "optB88-vdW": [-0.18, 0.0, 13.0, 13.1, 13.1], "RPBE": [-0.23, 0.0, 13.0, 13.1, 13.1], "log10_prefactor": 13.1}, {"step": "CH2CHCH2* → CH2CHCH* + H*", "rev-vdW-DF2": [0.26, 0.68, 6.4, 7.4, 8.2], "r²SCAN+rVV10": [0.17, 0.68, 6.4, 7.4, 8.1], "optB88-vdW": [0.36, 0.76, 5.6, 6.7, 7.6], "RPBE": [0.57, 0.85, 4.6, 5.9, 6.9], "bonds_at_the_saddle": "C–H 1.64 Å", "log10_prefactor": 13.4}, {"step": "CH2CHCH* → CHCHCH* + H*", "rev-vdW-DF2": [-0.28, 0.45, 9.7, 10.3, 10.7], "r²SCAN+rVV10": [-0.38, 0.4, 10.2, 10.7, 11.0], "optB88-vdW": [-0.21, 0.57, 8.3, 9.2, 9.7], "RPBE": [-0.09, 0.66, 7.4, 8.4, 9.1], "bonds_at_the_saddle": "C–H 1.45 Å", "log10_prefactor": 14.2}, {"step": "CHCHCH* → CHCHC* + H*", "rev-vdW-DF2": [-0.53, 0.21, 12.0, 12.2, 12.4], "r²SCAN+rVV10": [-0.59, 0.19, 12.2, 12.4, 12.5], "optB88-vdW": [-0.47, 0.29, 11.1, 11.5, 11.7], "RPBE": [-0.58, 0.17, 12.5, 12.6, 12.7], "bonds_at_the_saddle": "C–H 1.43 Å", "log10_prefactor": 14.1}, {"step": "CHCHC* → CCHC* + H*", "rev-vdW-DF2": [0.36, 0.97, 4.5, 6.1, 7.2], "r²SCAN+rVV10": [0.32, 0.97, 4.5, 6.1, 7.2], "optB88-vdW": [0.46, 1.09, 3.3, 5.1, 6.4], "RPBE": [0.5, 1.13, 2.9, 4.8, 6.1], "bonds_at_the_saddle": "C–H 1.56 Å", "log10_prefactor": 14.7}, {"step": "CCHC* → CHC* + C*", "rev-vdW-DF2": [-0.89, 1.06, 2.3, 4.2, 5.6], "r²SCAN+rVV10": [-1.07, 1.0, 3.0, 4.8, 6.0], "optB88-vdW": [-0.8, 1.21, 0.8, 2.9, 4.5], "RPBE": [-0.83, 1.16, 1.3, 3.4, 4.9], "bonds_at_the_saddle": "C–C 1.80 Å", "log10_prefactor": 13.6}, {"step": "CHC* → C2* + H*", "rev-vdW-DF2": [0.39, 1.05, 3.4, 5.1, 6.4], "r²SCAN+rVV10": [0.32, 1.05, 3.4, 5.2, 6.4], "optB88-vdW": [0.44, 1.11, 2.7, 4.6, 5.9], "RPBE": [0.48, 1.13, 2.5, 4.5, 5.8], "bonds_at_the_saddle": "C–H 1.56 Å", "log10_prefactor": 14.4}, {"step": "CO* → CO(g)", "times": "2", "rev-vdW-DF2": [2.17, 2.17, -6.7, -2.8, -0.1], "r²SCAN+rVV10": [2.37, 2.37, -8.8, -4.5, -1.6], "optB88-vdW": [2.11, 2.11, -6.1, -2.3, 0.3], "RPBE": [1.76, 1.76, -2.3, 0.9, 3.0], "log10_prefactor": 16.3}, {"step": "2 C* → C2*", "times": "1/2", "rev-vdW-DF2": [0.57, 2.02, -8.1, -4.4, -1.8], "r²SCAN+rVV10": [0.72, 2.25, -10.6, -6.4, -3.5], "optB88-vdW": [0.42, 1.91, -7.0, -3.4, -1.0], "RPBE": [0.5, 1.9, -6.9, -3.4, -0.9], "bonds_at_the_saddle": "C–C 1.93 Å", "log10_prefactor": 13.3}, {"step": "2 H* → H2*, with no saddle by assumption", "times": "5/2", "note": "Many starts of H2* fell apart as they relaxed on the learned potential PET-MAD, so the simulation lets it split and rejoin with no saddle, beside any path that has one. DFT didn't test that.", "reaction_energy_eV": {"rev-vdW-DF2": 0.54, "r²SCAN+rVV10": 0.6, "optB88-vdW": 0.52, "RPBE": 0.48}}, {"step": "H2* → H2(g)", "times": "5/2", "rev-vdW-DF2": [0.59, 0.59, 8.3, 9.3, 10.0], "r²SCAN+rVV10": [0.75, 0.75, 6.5, 7.8, 8.7], "optB88-vdW": [0.52, 0.52, 9.0, 9.8, 10.4], "RPBE": [0.38, 0.38, 10.5, 11.1, 11.5], "log10_prefactor": 14.4}, {"step": "Rh* → Rh(s)", "reaction_energy_eV": {"rev-vdW-DF2": -0.4, "r²SCAN+rVV10": -0.39, "optB88-vdW": -0.38, "RPBE": -0.34}}]}, {"dose": "HCOOH", "sum": "6 HCOOH(g) + 3/2 C2* → 9 CO(g) + 3 H2(g) + 3 H2O(g)", "steps": [{"step": "HCOOH(g) → HCOOH*", "times": "6", "rev-vdW-DF2": [-1.0, 0.0, 5.1, 5.0, 5.0], "r²SCAN+rVV10": [-1.19, 0.0, 5.1, 5.0, 5.0], "optB88-vdW": [-1.03, 0.0, 5.1, 5.0, 5.0], "RPBE": [-0.38, 0.0, 5.1, 4.9, 4.6]}, {"step": "HCOOH* → COOH* + H*", "times": "6", "rev-vdW-DF2": [-0.56, 0.16, 11.6, 11.7, 11.8], "r²SCAN+rVV10": [-0.69, 0.08, 12.4, 12.3, 12.3], "optB88-vdW": [-0.51, 0.23, 10.8, 11.0, 11.2], "RPBE": [-0.49, 0.25, 10.6, 10.9, 11.1], "bonds_at_the_saddle": "C–H 1.37 Å", "log10_prefactor": 13.1}, {"step": "COOH* → CO* + OH*", "times": "6", "rev-vdW-DF2": [-0.97, 0.51, 8.6, 9.5, 10.2], "r²SCAN+rVV10": [-1.05, 0.56, 8.1, 9.1, 9.8], "optB88-vdW": [-0.99, 0.46, 9.1, 9.9, 10.5], "RPBE": [-0.92, 0.47, 9.0, 9.9, 10.4], "bonds_at_the_saddle": "C–O 1.74 Å", "log10_prefactor": 14.0}, {"step": "C2* → 2 C*", "times": "3/2", "rev-vdW-DF2": [-0.57, 1.45, -1.9, 0.8, 2.6], "r²SCAN+rVV10": [-0.72, 1.53, -2.7, 0.1, 2.0], "optB88-vdW": [-0.42, 1.48, -2.2, 0.5, 2.3], "RPBE": [-0.5, 1.4, -1.4, 1.2, 2.9], "bonds_at_the_saddle": "C–C 1.93 Å", "log10_prefactor": 13.5}, {"step": "2 OH* → H2O* + O*", "times": "3", "rev-vdW-DF2": [0.6, 0.68, 6.3, 7.4, 8.1], "r²SCAN+rVV10": [0.72, 0.75, 5.6, 6.7, 7.6], "optB88-vdW": [0.62, 0.68, 6.3, 7.3, 8.1], "RPBE": [0.54, 0.8, 5.0, 6.3, 7.2], "bonds_at_the_saddle": "O–H 1.30 Å, H–O 1.16 Å", "log10_prefactor": 13.3}, {"step": "H2O* → H2O(g)", "times": "3", "rev-vdW-DF2": [0.65, 0.65, 8.3, 9.4, 10.0], "r²SCAN+rVV10": [0.8, 0.8, 6.8, 8.1, 8.9], "optB88-vdW": [0.65, 0.65, 8.3, 9.3, 10.0], "RPBE": [0.23, 0.23, 12.8, 13.0, 13.1], "log10_prefactor": 15.1}, {"step": "C* + O* → CO*", "times": "3", "rev-vdW-DF2": [-0.45, 1.25, -0.7, 1.6, 3.3], "r²SCAN+rVV10": [-0.34, 1.33, -1.5, 1.0, 2.7], "optB88-vdW": [-0.59, 1.19, 0.0, 2.2, 3.7], "RPBE": [-0.75, 1.32, -1.4, 1.0, 2.8], "bonds_at_the_saddle": "C–O 2.04 Å", "log10_prefactor": 12.7}, {"step": "CO* → CO(g)", "times": "9", "values": "as above"}, {"step": "2 H* → H2*, with no saddle by assumption", "times": "3", "values": "as above"}, {"step": "H2* → H2(g)", "times": "3", "values": "as above"}]}]}, "competing_reactions": {"fastest_steps_of_each_reactant_and_ligand": {"Rh(CH2CHCH2)(CO)2*": [{"step": "Rh(CH2CHCH2)(CO)2* → Rh(CO)2* + CH2CHCH2*", "rev-vdW-DF2": [-0.41, 0.04, 12.7, 12.8, 12.9], "r²SCAN+rVV10": [-0.42, 0.09, 12.2, 12.4, 12.5], "optB88-vdW": [-0.42, 0.0, 13.0, 13.1, 13.1], "RPBE": [-0.59, 0.0, 13.0, 13.1, 13.1], "log10_prefactor": 13.2}, {"step": "Rh(CH2CHCH2)(CO)2* → Rh(CH2CHCH2)(CO)* + CO*", "values": "as above"}, {"step": "Rh(CH2CHCH2)(CO)2* → Rh(CH2CHCH)(CO)2* + H*", "rev-vdW-DF2": [-0.11, 0.38, 9.6, 10.2, 10.6], "r²SCAN+rVV10": [-0.14, 0.4, 9.4, 10.0, 10.4], "optB88-vdW": [-0.1, 0.41, 9.3, 9.9, 10.4], "RPBE": [-0.05, 0.44, 9.0, 9.7, 10.2], "log10_prefactor": 13.5}, {"step": "Rh(CH2CHCH2)(CO)2* → Rh(CH2CHCH2)(CO)2(g)", "rev-vdW-DF2": [4.3, 4.3, -27.2, -19.3, -13.7], "r²SCAN+rVV10": [4.9, 4.9, -33.7, -24.6, -18.3], "optB88-vdW": [4.17, 4.17, -25.9, -18.2, -12.8], "RPBE": [2.3, 2.3, -5.9, -1.7, 1.2], "log10_prefactor": 18.5}], "HCOOH*": [{"step": "HCOOH* → COOH* + H*", "values": "as above"}, {"step": "HCOOH* → HCOO* + H*", "rev-vdW-DF2": [-0.83, 0.37, 10.5, 10.9, 11.1], "r²SCAN+rVV10": [-0.97, 0.32, 11.0, 11.3, 11.5], "optB88-vdW": [-0.83, 0.38, 10.4, 10.8, 11.1], "RPBE": [-0.75, 0.57, 8.4, 9.1, 9.7], "bonds_at_the_saddle": "O–H 1.40 Å", "log10_prefactor": 14.1}, {"step": "HCOOH* → HCOOH(g)", "rev-vdW-DF2": [1.0, 1.0, 6.0, 7.8, 8.9], "r²SCAN+rVV10": [1.19, 1.19, 3.9, 6.0, 7.5], "optB88-vdW": [1.03, 1.03, 5.7, 7.5, 8.7], "RPBE": [0.38, 0.38, 12.6, 13.1, 13.1], "log10_prefactor": 16.5}], "CH2CHCH2*": [{"step": "CH2CHCH2* → CH2CHCH* + H*", "values": "as above"}], "CO*": [{"step": "CO* → C* + O*", "rev-vdW-DF2": [0.45, 1.7, -5.8, -2.8, -0.6], "r²SCAN+rVV10": [0.34, 1.67, -5.5, -2.5, -0.4], "optB88-vdW": [0.59, 1.78, -6.7, -3.5, -1.2], "RPBE": [0.75, 2.07, -9.8, -6.0, -3.4], "bonds_at_the_saddle": "C–O 2.04 Å", "log10_prefactor": 12.2}, {"step": "CO* → CO(g)", "values": "as above"}]}, "the_precursor_alone": {"about": "One dose and purge of the precursor on the clean face at 400 °C, in rev-vdW-DF2's simulation.", "gases_given_off_less_taken_up_per_nm2": {"CO(g)": 16, "H2(g)": 11, "Rh(CH2CHCH2)(CO)2(g)": -8.1, "CH3CHCH2(g)": 2.6, "C2H2(g)": 0.73}, "left_on_each_nm2": {"C2*": 6.6, "C*": 1.5}, "one_of_its_routes": "Rh(CH2CHCH2)(CO)2(g) → Rh(s) + 5/6 CH3CHCH2(g) + 2 CO(g) + 1/4 C2*", "steps": [{"step": "Rh(CH2CHCH2)(CO)2(g) → Rh(CH2CHCH2)(CO)2*", "values": "as above"}, {"step": "Rh(CH2CHCH2)(CO)2* → Rh(CH2CHCH2)(CO)* + CO*", "values": "as above"}, {"step": "Rh(CH2CHCH2)(CO)* → Rh(CH2CHCH2)* + CO*", "values": "as above"}, {"step": "Rh(CH2CHCH2)* → Rh* + CH2CHCH2*", "values": "as above"}, {"step": "CH2CHCH2* → CH2CHCH* + H*", "times": "1/6", "values": "as above"}, {"step": "CH2CHCH* → CHCHCH* + H*", "times": "1/6", "values": "as above"}, {"step": "CHCHCH* → CHCHC* + H*", "times": "1/6", "values": "as above"}, {"step": "CHCHC* → CCHC* + H*", "times": "1/6", "values": "as above"}, {"step": "CCHC* → CHC* + C*", "times": "1/6", "values": "as above"}, {"step": "CHC* → C2* + H*", "times": "1/6", "values": "as above"}, {"step": "CH2CHCH2* + H* → CH3CHCH2*", "times": "5/6", "rev-vdW-DF2": [0.47, 0.63, 5.9, 7.1, 7.9], "r²SCAN+rVV10": [0.54, 0.69, 5.3, 6.6, 7.5], "optB88-vdW": [0.43, 0.66, 5.6, 6.8, 7.7], "RPBE": [0.37, 0.6, 6.2, 7.4, 8.2], "bonds_at_the_saddle": "C–H 1.38 Å", "log10_prefactor": 12.6}, {"step": "CH3CHCH2* → CH3CHCH2(g)", "times": "5/6", "rev-vdW-DF2": [1.68, 1.68, -0.3, 2.7, 4.8], "r²SCAN+rVV10": [1.95, 1.95, -3.2, 0.3, 2.7], "optB88-vdW": [1.64, 1.64, 0.1, 3.0, 5.0], "RPBE": [0.77, 0.77, 9.4, 10.7, 11.6], "log10_prefactor": 17.4}, {"step": "CO* → CO(g)", "times": "2", "values": "as above"}, {"step": "2 C* → C2*", "times": "1/12", "values": "as above"}, {"step": "Rh* → Rh(s)", "values": "as above"}]}, "by_thermodynamics": {"about": "Each reactant's most favourable overall reaction by itself or with the film, whatever its rate, among the calculated solids and this network's gases, by rev-vdW-DF2's free energy at 300 °C.", "Rh(CH2CHCH2)(CO)2": {"reaction": "Rh(CH2CHCH2)(CO)2(g) → Rh(s) + 11/4 C(s) + CO2(g) + 5/4 CH4(g)", "electronic energy, and free energy at 200, 300 and 400 °C with each gas at 1 bar, in eV": {"rev-vdW-DF2": [-2.98, -3.39, -3.47, -3.55], "r²SCAN+rVV10": [-3.1, -3.51, -3.59, -3.67], "optB88-vdW": [-2.92, -3.33, -3.41, -3.49], "RPBE": [-2.18, -2.58, -2.67, -2.74]}, "agreement": "The functionals agree on the sign at 300 °C, where they differ by up to 0.92 eV, or 28% of its mean size."}, "HCOOH": {"reaction": "HCOOH(g) → 3/4 CO2(g) + 1/4 CH4(g) + 1/2 H2O(g)", "electronic energy, and free energy at 200, 300 and 400 °C with each gas at 1 bar, in eV": {"rev-vdW-DF2": [-0.48, -0.78, -0.84, -0.9], "r²SCAN+rVV10": [-0.51, -0.81, -0.87, -0.93], "optB88-vdW": [-0.5, -0.8, -0.86, -0.92], "RPBE": [-0.62, -0.92, -0.98, -1.04]}, "agreement": "The functionals agree on the sign at 300 °C, where they differ by up to 0.14 eV, or 16% of its mean size."}}, "decomposition_in_the_gas": {"method": "Single points in Gaussian bases in our DFT code, on PBE0-D3(BJ) structures, for the single steps that a search with the learned potential OrbMol-v2 found likeliest. Saddles have transition-state theory's rates, and bonds that break without one a ceiling, from rejoining at every collision. The rates are for 10 Pa of the vapour in 100 Pa of N2, and are forward ones alone, so less is lost where the products rejoin. Surfaces, chains and routes of several steps aren't counted, and can be far faster. Against 5 measured rates of silanes' and aluminium alkyls' eliminations at high pressure, the rates were off by a mean factor of 18.1 in ωB97M-V, 19.8 in PBE0-D3(BJ) and 86.0 in r²SCAN-D4. As free-energy barriers, in ωB97M-V, 8 differences between them of over 0.2 eV (0.68 on average) were 29% off, and 100% had the right sign. So ωB97M-V missed our pass mark (tenfold, with differences under 50% off and 85% right in sign). No transition metal's rate was checked, nor the slowing at low pressure. These rates aren't in the simulation.", "Rh(CH2CHCH2)(CO)2": {"fastest_at_400_°C": "Rh(CH2CHCH2)(CO)2 → Rh(CH2CHCH2)(CO) + CO", "log10 of a ceiling on the calculated channels' forward rate per second at 200, 300 and 400 °C": {"ωB97M-V": [-1.3, 1.8, 3.7], "PBE0-D3(BJ)": [-3.8, 0.0, 2.5], "r²SCAN-D4": [-5.3, -1.3, 1.5], "ωB97M(2)": [-3.3, 0.4, 2.8], "CCSD(T)": [-2.2, 1.2, 3.3]}}, "HCOOH": {"fastest_at_400_°C": "HCOOH → H2O + CO", "log10 of the calculated channels' forward rate per second at 200, 300 and 400 °C": {"ωB97M-V": [-18.4, -13.1, -9.4], "PBE0-D3(BJ)": [-18.0, -12.8, -9.1], "r²SCAN-D4": [-16.7, -11.7, -8.2], "ωB97M(2)": [-18.3, -13.0, -9.3], "CCSD(T)": [-18.4, -13.1, -9.3]}}}}, "simulated_growth": {"about": "Simulated every 25 °C. Growth is the metal's atoms a nm² in the last cycle, and counts from 0.15. It's unlimited, as in chemical vapour deposition, if it's over 30 or if a dose of the precursor by itself still deposits over a quarter as much after 200 to 1,900 s of it, on the shared steps, which lack any traps or routes that this cycle's add. That deposit may then still be changing, by tenfold or more. What one reactant deposits otherwise is named at about that share, and etching is a net loss of the metal. Such rates assume an endless supply of gas. Self-limited growth needn't be saturated, since the cycle may clear the residues that stop a reactant by itself. A window is where growth is self-limited, the metal's share of the deposit is within 9 at.% of the film's, the precursor doesn't go on depositing with its residues, and no foreign solid is named. One is named only if it's favoured at the end of every dose (in unlimited growth, of the precursor's), among the elements and the incomplete set of compounds, nearly all binary, that were calculated. The face also has to hold over one atom a nm² of each of its foreign elements, even if only in whole ligands, so a solid may be favoured within a window too. Of several, the one that gains most for each of its atoms is named, though another may be more stable. All four functionals put every checked deposition from a halide, a carbonyl or RuO4 too far uphill, by about half of its enthalpy's mean size, so a lack of growth, or etching, may be false even where they agree.", "doubt": "In the model all sites are alike, and each fragment and top has the best place that was found, so on this face every site can act as the step's edge, and the terraces have no paths of their own. As the precursor lands, a ligand already lets go of much of its hold on the metal, so its binding includes that, and its first barriers aren't those of the whole molecule. Whether a search finds such a form is partly chance, and can make similar precursors' binding differ by over 2 eV. The precursor's carbon has no sink in the model's main runs, so any that stays shuts the face, and limits the growth by assumption. A lack of deposition by the precursor alone, or a window's upper end, is therefore no sign that it's stable. In the other limit, if its carbon can also become graphite with no barrier, which may be too easy, the precursor alone first goes on depositing at 200 °C in rev-vdW-DF2. Only bare C atoms and chains become graphite, so any other fragments can jam the face, and delay that by over 100 K. Growth counts as self-limited at 600 to 650 °C in RPBE, though it's unlimited at a lower temperature. Only thresholds tell the two apart, so it may still rise in step with the dose. Whether rev-vdW-DF2 has a window rests on which adsorbates are assumed to crowd each other.", "rev-vdW-DF2": {"°C": [100, 150, 200, 250, 300, 350, 400], "Rh in a cycle": [0.014, 0.021, 0.41, 2.6, 13, 13, 7.9], "Rh from the precursor alone, with no sink for its carbon": [0.0062, 0, 0.0073, 0.011, 0.0099, 0.02, 0.071], "Rh from the precursor alone, if its residues can form solids, and its carbon graphite, with no barrier": [0.0062, 0.011, 4.7, 12, 86, 660, 3700], "still_changing_in_the_last_cycle": "125 °C", "C left in broken ligands by its first dose": [8.6, 8.7, 9.7, 12, 14, 14, 15], "at_175_°C_where_the_cycles_give_no_growth": {"left_on_each_nm2": {"CCHC*": 2.4, "O*": 1.3, "C2*": 1.2, "CHC*": 1.2}, "most_limiting_step": "None was confirmed. Making CCHC* → CHC* + C* ten times faster both ways raises the growth a few cycles later from 0.098 to 0.29, the most of 20 tried that pile up no residue, but that gain fades. Over the last 20 of 200 more cycles the mean growth is 0.14 with that haste, and 0.1 without. No other step was followed so long."}}, "r²SCAN+rVV10": {"°C": [100, 150, 200, 250, 300, 350, 400], "Rh in a cycle": [0, 0.059, 0.18, 2.5, 15, 20, 13], "Rh from the precursor alone, with no sink for its carbon": [0, 0.029, 0.027, 0.015, 0.01, 0.0099, 0.024], "Rh from the precursor alone, if its residues can form solids, and its carbon graphite, with no barrier": [0, 0.029, 0.22, 7.3, 53, 630, 4600], "earlier_cycles_that_did_grow_where_the_last_doesn't,_if_ten_or_more": {"175 °C": 13}, "C left in broken ligands by its first dose": [9.6, 8.5, 9.3, 10, 13, 14, 15], "at_175_°C_where_the_cycles_give_no_growth": {"left_on_each_nm2": {"CHCHC*": 2.6, "O*": 1.8, "CCHC*": 1.4, "CHC*": 0.78}, "most_limiting_step": "None was confirmed. Making CCHC* → CHC* + C* ten times faster both ways raises the growth a few cycles later from 0.077 to 0.15, the most of 16 tried that pile up no residue, but that gain fades. Over the last 20 of 200 more cycles the mean growth is 0.07 with that haste, and 0.072 without. No other step was followed so long."}}, "optB88-vdW": {"°C": [100, 150, 200, 250, 300, 350, 400], "Rh in a cycle": [0.018, 0.0063, 0.15, 4.4, 16, 19, 33], "Rh from the precursor alone, with no sink for its carbon": [0.005, 0.027, 0.029, 0.038, 0.82, 5.9, 24], "Rh from the precursor alone, if its residues can form solids, and its carbon graphite, with no barrier": [0.005, 0.029, 0.039, 1.6, 22, 95, 550], "still_changing_in_the_last_cycle": "125 °C", "earlier_cycles_that_did_grow_where_the_last_doesn't,_if_ten_or_more": {"125 °C": 14}, "C left in broken ligands by its first dose": [5.3, 7.0, 9.3, 12, 13, 14, 14], "at_175_°C_where_the_cycles_give_no_growth": {"left_on_each_nm2": {"CCHC*": 2.9, "O*": 1.7, "CHCHC*": 1.4, "C2*": 0.055}, "most_limiting_step": "Rh(CH2CHCH2)(CO)2* → Rh(CH2CHCH2)(CO)* + CO*, in the dose and purge of Rh(CH2CHCH2)(CO)2. Its barrier on the bare face is 0.06 eV. Made ten times faster both ways, it raises the growth a few cycles later from 0.025 to 0.072, the most of 18 tried that pile up no residue. Over the last 20 of 200 more cycles the mean growth is 0.053 with that haste, and 0.025 without."}}, "RPBE": {"outcomes": {"50 to 375 °C": "no growth of Rh, with solid C favoured", "400 to 575 °C": "unlimited growth, with solid C favoured", "625 to 650 °C": "self-limited growth"}, "°C": [100, 150, 200, 250, 300, 350, 400], "Rh in a cycle": [0, 0.019, 0, 0, 0.018, 0.065, 0.17], "Rh from the precursor alone, with no sink for its carbon": [0, 0.012, 0.011, 0, 0, 0.019, 0.069], "Rh from the precursor alone, if its residues can form solids, and its carbon graphite, with no barrier": [0, 0.035, 2.3, 35, 290, 2600, 14000], "still_changing_in_the_last_cycle": "50 and 175 °C", "earlier_cycles_that_did_grow_where_the_last_doesn't,_if_ten_or_more": {"75 °C": 15, "100 °C": 12}, "C left in broken ligands by its first dose": [3.9, 6.0, 11, 11, 11, 11, 10], "at_375_°C_where_the_cycles_give_no_growth": {"left_on_each_nm2": {"C*": 5.8, "C2*": 2.3, "Rh*": 0.064}, "most_limiting_step": "C2H2* → C2H2(g), in the dose and purge of Rh(CH2CHCH2)(CO)2. Its barrier on the bare face is 2.25 eV. Made ten times faster both ways, it raises the growth a few cycles later from 0.11 to 3.4, the most of 21 tried that pile up no residue. Over the last 20 of 200 more cycles the mean growth is 3.4 with that haste, and 0.11 without."}}, "rev-vdW-DF2, if every adsorbate crowds every other": {"50 to 250 °C": "no growth of Rh, with solid C favoured", "275 to 650 °C": "unlimited growth, with solid C favoured"}}, "one_simulated_cycle": {"about": "Cycle 7 of rev-vdW-DF2's simulation at 375 °C, on each nm². Only the largest amounts are given.", "doses": [{"dose": "Rh(CH2CHCH2)(CO)2", "gases_given_off_less_taken_up": {"CO(g)": 20, "Rh(CH2CHCH2)(CO)2(g)": -9.8, "H2(g)": 9.8, "CH3CHCH2(g)": 4.7, "C2H2(g)": 0.59}, "left_after_its_purge": {"C2*": 6.6, "C*": 1.4}}, {"dose": "HCOOH", "gases_given_off_less_taken_up": {"HCOOH(g)": -3500, "CO(g)": 2600, "H2O(g)": 2600, "H2(g)": 890, "CO2(g)": 880, "C2H2(g)": 0.078}, "left_after_its_purge": {"CO*": 0.49, "C*": 0.46}}]}, "simulated_window_up_to_400_°C": {"rev-vdW-DF2": "350 to 400 °C", "r²SCAN+rVV10": "350 to 400 °C", "optB88-vdW": "325 °C", "RPBE": "none", "agreement": "The functionals disagree on whether there is one.", "rev-vdW-DF2, if every adsorbate crowds every other": "none", "what the precursor's own deposition leaves of each window if its carbon can also become graphite with no barrier": {"rev-vdW-DF2": "none", "r²SCAN+rVV10": "none", "optB88-vdW": "none"}, "caveat": "Within rev-vdW-DF2's window, a long dose of the precursor by itself favours solid C. It might go on decomposing on that solid, which the model can't show, so a real window may end far lower.", "solids_within_a_cycle": "At 375 °C rev-vdW-DF2 favours solid C after Rh(CH2CHCH2)(CO)2, by 1.14 eV an atom. The model keeps such atoms on top, for another dose to remove, so a real film may be less pure, or that solid.", "self-limited growth, without the window's other conditions": {"rev-vdW-DF2": "200 to 400 °C", "r²SCAN+rVV10": "200 to 400 °C", "optB88-vdW": "200 to 325 °C", "RPBE": "none"}}}